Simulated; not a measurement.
{"formula": "Ce2Zn5Sn", "space_group": "Cmcm", "property": "Bader charges", "method": {"name": "r²SCAN, with Bader's analysis of the density", "program": "our DFT code", "known_error": "In our tests on over 100 crystals, our DFT code's and VASP's mean charges of an element differed by 0.01 e in the median, and by about 0.3 e at most, in perchlorates, where our DFT code's match a calculation with all the electrons."}, "notes": ["Sites are numbered by element in the order of the structure's list, and are given only where an element's atoms differ by 0.05 e or more.", "A Bader charge is not an oxidation state: in a salt it's usually smaller, and in an alloy it also counts how the atoms share the space.", "Our own script averages the atoms' charges, and gives any maximum of the density on a bond between two like atoms of a non-metal or metalloid to those atoms.", "Electrons between the atoms, as in an electride, count as an atom's unless the density has a maximum there.", "The values leave out spin–orbit coupling.", "The remaining notes are on the crystal's structure and ground state.", "r²SCAN leaves the 4f electron of trivalent Ce at the Fermi level, which can make an insulator a metal. A partly filled 4f shell has several states in r²SCAN, and a calculation can end in one that is up to 0.1 eV per atom above the lowest.", "r²SCAN can give a metal moments that are too large, or that the real one lacks, and can choose the wrong order."], "values": {"mean_charges_e": {"Ce": 1.41, "Zn": -0.35, "Sn": -1.1}, "charges_of_unlike_sites_e": {"Ce1": 1.44, "Ce2": 1.39, "Zn1": -0.17, "Zn2": -0.43, "Zn3": -0.36}, "mean_basin_volumes_Å3": {"Ce": 22.4, "Zn": 18.1, "Sn": 31.6}}, "structure": {"cell": {"a": 4.488, "b": 16.499, "c": 9.027}, "sites": [["Ce", "4a", 0, 0, 0], ["Ce", "4c", 0, 0.2063, 0.25], ["Zn", "4c", 0, 0.3952, 0.25], ["Zn", "8f", 0, 0.186, 0.6093], ["Zn", "8f", 0, 0.3421, 0.5145], ["Sn", "4c", 0, 0.5565, 0.25]], "relaxed_in": "r²SCAN", "starting_structure": "a measured one from the Crystallography Open Database"}, "ground_state": {"method": "r²SCAN", "program": "our DFT code", "energy_above_hull_meV_per_atom": 0, "magnetic_order": "ferromagnetic"}, "run_times": {"this_property": ["Our DFT code, r²SCAN single point with Bader charges (16 atoms, 288 k-points, spin-polarised): 11 min on 16 vCPUs (AMD EPYC)."]}}